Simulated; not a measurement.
{"formula": "ZnSnSb2", "space_group": "I-42d", "property": "an insulator's onset of absorption, refractive index and limiting solar efficiency", "method": {"name": "an absorption spectrum, starting from the crystal as relaxed in r²SCAN+rVV10", "program": "dft", "settings": {"gap": "G0W0", "wavelength": 589, "thickness": 500}, "run_in": "r²SCAN+rVV10", "by_quantity": ["optical gap: r²SCAN+rVV10 with independent particles and G₀W₀'s gap, where absorption reaches 1 per μm", "band gap: G₀W₀ from r²SCAN", "birefringence: r²SCAN+rVV10 with independent particles and G₀W₀'s gap, at long wavelengths; in size", "electronic permittivity: r²SCAN+rVV10 with independent particles and G₀W₀'s gap; a mean over directions", "refractive index: r²SCAN+rVV10 with independent particles and G₀W₀'s gap, at long wavelengths; a mean over directions"], "in_general": "Direct transitions are summed as independent particles, usually on r²SCAN's bands, and all are moved by one shift, to the chosen method's least direct gap. Excitons, local fields, phonons and spin–orbit coupling are left out. Abbe numbers are typically a quarter too high, and absorption near the edge is often only half the measured. The DFT code gives the shifted dielectric function and the gap's transitions, from few k-points, since it interpolates by k·p theory. Our own scripts work out the absorption, indices, Kane energy and a film's limiting efficiency under NREL's ASTM G173 spectrum.", "caveats": ["A shift to G₀W₀'s gap, with no excitons to draw the absorption back down, tends to make the index and its dispersion too low, most where the gap is wide."]}, "notes": ["A shift to G₀W₀'s gap, with no excitons to draw the absorption back down, tends to make the index and its dispersion too low, most where the gap is wide. Our tests of the index and the Abbe number were with HSE06's gap."], "values": {"photon_energy_at_which_absorption_reaches_1_per_μm_in_eV": 0.57, "height_of_the_onset_of_absorption_above_the_band_gap_in_eV": 0.14, "Kane_energy_of_the_transition_across_the_least_direct_gap_in_eV": 15.57, "spread_of_the_onset_of_absorption_between_polarisations_in_eV": 0.02, "absorption_coefficient_at_589_nm_in_per_μm": 39.93, "limiting_solar_efficiency_of_a_film_500_nm_thick_in_%": 10.8, "refractive_index_at_589_nm": 3.6, "refractive_index_at_589_nm_if_that_lies_below_the_direct_gap": null, "long-wave_refractive_index_by_independent_particles": 4.03, "electronic_permittivity_by_independent_particles": 16.24, "birefringence_at_589_nm": 0.013, "birefringence_at_589_nm_if_that_lies_below_the_direct_gap": null, "long-wave_birefringence_by_independent_particles": 0.051, "Abbe_number": null, "band_gap_by_G₀W₀_to_which_the_spectrum_is_moved_in_eV": 0.44}, "structure": {"cell": {"a": 6.28, "c": 12.601}, "sites": [["Zn", "4a", 0, 0, 0], ["Sn", "4b", 0, 0, 0.5], ["Sb", "8d", 0.2233, 0.25, 0.125]], "relaxed_in": "r²SCAN+rVV10", "starting_structure": "a calculated one from the Materials Project"}, "notes_on_the_results": {"notes": ["Optical spectrum by independent particles, in the DFT code with r²SCAN+rVV10, without excitons, local fields, phonons or spin–orbit coupling. Every transition is moved up by 0.19 eV, which makes the least direct gap the same as in G₀W₀ from r²SCAN, 0.44 eV. That is also its band gap.", "The transition across r²SCAN+rVV10's least direct gap, at Γ, is allowed: its Kane energy 2|p|²/m is 15.57 eV, as a mean over polarisations (16 across c and 15 along c). That is summed over the 3 transitions within about 0.03 eV of the lowest.", "Averaged over polarisations, absorption reaches 1 per μm (10⁴ cm⁻¹) at 0.57 eV, which is 0.14 eV above the band gap of 0.44 eV, and 10 per μm at 1.50 eV. At 589 nm (2.10 eV) it is 40 per μm.", "The polarisations' onsets lie close together: their spread, from where one reaches 1 per μm to where all do, is 0.02 eV.", "Up to 7 eV, the mean ε₂ has peaks of 18 at 1.8 eV and 20 at 3.8 eV.", "With the ions held, the mean permittivity is 16.24 in the static limit, for a long-wave index of 4.03 and a birefringence of 0.051. At 589 nm the mean refractive index is 3.60 (3.60 across c and 3.61 along c), with a birefringence of 0.013. That photon's energy lies above the direct gap, so the index there is the real part of a complex one, and can change fast with the wavelength. The mean index doesn't rise from 656 nm to 486, where it is 4.27 and 3.68, so it has no Abbe number.", "Sunlight (AM1.5G) offers 66.8 mA/cm² above the band gap of 0.44 eV, of which a film 500 nm thick on a mirror, with no reflection at its front, absorbs 62.2. With only the radiative loss of a perfect absorber with that gap, the film's efficiency would be 10.8%."]}, "run_times": {"this_calculation": ["G₀W₀@r²SCAN quasiparticle energies with their ground state, 4 runs (8 atoms): from 75 s (4 k-points, 620 bands, 100 eV screening cutoff) to 12 min (4 k-points, 1,280 bands, 165 eV screening cutoff) on 4 vCPUs, summing to 22 min.", "G₀W₀@r²SCAN quasiparticle energies with their ground state, 2 runs (8 atoms): 7.2 min (4 k-points, 2,449 bands, 260 eV screening cutoff) and 13 min (75 k-points, 620 bands, 100 eV screening cutoff) on 16 vCPUs.", "r²SCAN+rVV10 single point with band energies (8 atoms, 5×5×5 k-mesh, bands at 15 k-points): 22 s on 4 vCPUs (AMD EPYC).", "r²SCAN+rVV10 single point with independent-particle optics, 2 runs (8 atoms, 147 k-points): 33 s (1 k-point for the optics, 12 empty bands) and 3.5 min (44 empty bands) on 4 vCPUs (AMD EPYC).", "Together these used 7.2 vCPU-hours."]}}